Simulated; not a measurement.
{"formula": "FeZrF6", "space_group": "P-1", "property": "Bader charges", "method": {"name": "r²SCAN+U (U = 2.5 eV on Fe), with Bader's analysis of the density", "program": "our DFT code", "known_error": "In our tests on over 100 crystals, our DFT code's and VASP's mean charges of an element differed by 0.01 e in the median, and by about 0.3 e at most, in perchlorates, where our DFT code's match a calculation with all the electrons."}, "notes": ["A Bader charge is not an oxidation state: in a salt it's usually smaller, and in an alloy it also counts how the atoms share the space.", "Our own script averages the atoms' charges, and gives any maximum of the density on a bond between two like atoms of a non-metal or metalloid to those atoms.", "The remaining notes are on the crystal's structure and ground state.", "In our tests on five chlorides and bromides, the gap in r²SCAN with a U was up to 1.5 eV too narrow. We have tested no fluoride, whose gap may be several eV too narrow.", "r²SCAN+U can choose the wrong magnetic order, or give one to a crystal that really has none.", "With a U, an order of the d orbitals can distort a crystal far more than it really does."], "structure": {"cell": {"a": 5.451, "b": 5.504, "c": 5.688, "alpha": 90.54, "beta": 118.14, "gamma": 119.57}, "sites": [["Fe", "1a", 0, 0, 0], ["Zr", "1g", 0, 0.5, 0.5], ["F", "2i", 0.0838, 0.8358, 0.7475], ["F", "2i", 0.0942, 0.7474, 0.2575], ["F", "2i", 0.4906, 0.6542, 0.7452]], "relaxed_in": "r²SCAN+U (U = 2.5 eV on Fe)", "starting_structure": "a calculated one from the Materials Project"}, "values": {"mean_charges_e": {"Fe": 1.65, "Zr": 2.9, "F": -0.76}, "mean_basin_volumes_Å3": {"Fe": 9.6, "Zr": 9.9, "F": 16.4}}, "ground_state": {"method": "r²SCAN+U", "program": "our DFT code", "energy_above_hull_meV_per_atom": 20, "magnetic_order": "antiferromagnetic"}, "notes_on_the_results": {"notes": ["The basins leave out 5% of the cell, where the density is under 0.001 electrons per bohr³.", "The remaining notes are on the crystal's structure and ground state.", "The crystal's relaxation began in space group R-3 with 8 atoms in the primitive cell, and didn't keep that symmetry."]}, "run_times": {"this_property": ["Our DFT code, r²SCAN+U single point with Bader charges (16 atoms, 196 k-points, spin-polarised): 28 s on 16 vCPUs (AMD EPYC)."]}}